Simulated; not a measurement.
{"formula": "TaOIBrCl", "space_group": "C2/m", "property": "refractive index and optical absorption", "method": {"name": "r²SCAN+rVV10 by independent particles, moved to HSE06's gap, without excitons, local fields, phonons or spin–orbit coupling", "program": "dft", "known_error": "In our tests on 54 crystals with direct gaps over 1.2 eV, it missed the refractive index measured below the gap by 3% on average, while Abbe numbers were about a quarter too high, and absorption near the edge was often only half the measured."}, "notes": ["Local fields would lower the index and the absorption most for light polarised perpendicular to its chains. If p, d or f levels of I form a band edge, spin–orbit coupling mixes them, which can brighten a weak or forbidden transition, though not one that parity forbids, and can shrink the spread between polarisations.", "The onsets share the error of HSE06's gap. In our tests on 25 oxides of early transition metals to which it gave 2 to 4 eV, HSE06 missed the measured gap, mostly an edge of absorption, by 0.4 eV on average, and was usually too wide.", "The remaining notes are on the crystal's structure and ground state.", "The gap of a halide in r²SCAN+rVV10 is typically 25 to 35% too narrow, by our tests."], "caution": "Some of these results are doubtful; see the notes after them.", "values": {"refractive_index_at_long_wavelengths": 2.32, "electronic_permittivity": 5.39, "refractive_index_at_589_nm": 2.57, "refractive_index_at_589_nm_by_polarisation": {"at 10° from c": 2.3, "along b": 2.48, "nearly perpendicular to the bc plane": 2.89}, "birefringence_at_long_wavelengths": 0.347, "birefringence_at_589_nm": 0.583, "abbe_number": null, "onset_of_direct_absorption_at_1_per_μm_eV": 2.55, "onset_above_band_gap_eV": 0.2, "onset_of_direct_absorption_at_10_per_μm_eV": 2.87, "direct_absorption_at_589_nm_per_μm": 0, "efficiency_of_an_ideal_solar_cell_0.5_μm_thick_by_direct_absorption_percent": 11.1}, "structure": {"cell": {"a": 13.885, "b": 3.82, "c": 11.949, "beta": 123.07}, "sites": [["Ta", "4i", 0.1294, 0, 0.1979], ["O", "4i", 0.3805, 0, 0.8212], ["I", "4i", 0.355, 0, 0.3125], ["Br", "4i", 0.1022, 0, 0.9554], ["Cl", "4i", 0.1206, 0, 0.383]], "relaxed_in": "r²SCAN+rVV10", "starting_structure": "a calculated one from the Open Quantum Materials Database"}, "ground_state": {"method": "r²SCAN+rVV10", "program": "dft", "energy_above_hull_meV_per_atom": 5, "magnetic_order": "none"}, "notes_on_the_results": {"notes": ["Every transition is moved up by 0.59 eV, which makes the least direct gap 2.34 eV, as in HSE06. That is also its band gap.", "The transition across r²SCAN+rVV10's least direct gap, at Γ, is forbidden or nearly so: its Kane energy 2|p|²/m is under 0.01 eV. The first transition at that point whose mean Kane energy is 1 eV or more lies 0.81 eV higher.", "Some polarisation reaches 1 per μm at 2.53 eV, and at 2.78 eV all of them do, a spread of 0.25 eV. The first polarisation lies nearly perpendicular to the bc plane and the last at 3° from c, 87° apart.", "Up to 9 eV, the mean ε₂, smoothed by 0.1 eV, has peaks of 8.2 at 3.3 eV and 5.0 at 6.7 eV.", "The mean index rises by 0.4068 from 656 to 486 nm, for an Abbe number of 3.9, which doesn't count, since the crystal absorbs at or near those wavelengths.", "Sunlight (AM1.5G) offers 8.3 mA/cm² above the band gap of 2.34 eV, of which a film 500 nm thick on a mirror, with no reflection at its front, absorbs 5.9. With only the radiative loss of a perfect absorber with that gap, a film's efficiency would be 11.1%.", "Spin–orbit coupling, which is left out, narrows the least direct gap by 0.08 eV, and may move the onsets by as much."]}, "run_times": {"this_property": ["HSE06 single point with band energies (10 atoms, 36 k-points, bands at 3 k-points): 12 s on 16 vCPUs (Intel Xeon).", "r²SCAN+rVV10 single point with independent-particle optics (10 atoms, 81 k-points, 109 bands, k·p interpolation between the k-points): 53 s on 4 vCPUs (Intel Xeon).", "r²SCAN+rVV10 single point with independent-particle optics (10 atoms, 81 k-points, 1 k-point for the optics, 29 empty bands): 29 s on 4 vCPUs (Intel Xeon).", "Together these used 8.7 vCPU-minutes."]}}